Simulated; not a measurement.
{"formula": "ZrFe4B2", "space_group": "P4_2/mnm", "property": "magnetic ground state among collinear orders", "method": {"name": "r²SCAN", "program": "dft", "known_error": "On metals of V to Ni other than oxides and halides in our tests, it told rightly whether a magnet has a net moment or is an antiferromagnet in 82 of 96, made strong magnets' net moments 14% too large on average, and gave moments to 13 of 22 that have no magnetic order. Its competing phases and elements may have used any of our builds. Put on one zero, their energies agreed within 0.13 meV per atom in nine of ten, but about one magnetic run in fifty ended in another state."}, "notes": ["The moments are spins alone, and a site's is that within a sphere whose radius is about 0.4 of its atom's shortest bond.", "The polarisation is averaged over about 0.1 eV.", "Moments that are too large can reverse the polarisation's sign, as they do in iron.", "r²SCAN puts the magnetic metals Cr, Fe and Co too low in energy beside many of their compounds, so one that has been made can seem unstable, most of all where that element is among its competing phases.", "In our tests r²SCAN made most magnetic metals' net moments too large, a few by over half. A weak moment can be several times too large, and even a large one may not be real."], "caution": "Some of these results are doubtful; see the notes after them.", "values": {"magnetic_order": "ferromagnetic", "kind_of_order_is_decided_in_this_method": true, "net_moment_μB_per_formula_unit": 8.56, "magnetisation_T": 1.29, "site_moments_μB": {"Zr": -0.22, "Fe": 2.32, "B": -0.13}, "spin_polarisation_at_fermi_level_percent": 11, "list_of_orders": [{"order": "parallel spins", "energy_meV_per_magnetic_atom": 0}, {"order": "spins opposed in 1/10 of the Fe–Fe pairs at 2.45 Å and 1/6 at 4.10 Å", "energy_meV_per_magnetic_atom": 31}, {"order": "spins opposed in 1/5 of the Fe–Fe pairs at 2.45 Å and 1/3 at 4.10 Å", "energy_meV_per_magnetic_atom": 84}, {"order": "spins opposed in 2/5 of the Fe–Fe pairs at 2.45 Å and all at 4.10 Å", "energy_meV_per_magnetic_atom": 125}, {"order": "spins opposed in all of the Fe–Fe pairs at 2.45 Å and 1/3 at 4.10 Å", "energy_meV_per_magnetic_atom": 372}]}, "structure": {"cell": {"a": 7.037, "c": 3.114}, "sites": [["Zr", "2a", 0, 0, 0], ["Fe", "8i", 0.1707, 0.5833, 0], ["B", "4f", 0.2867, 0.2867, 0]], "relaxed_in": "r²SCAN", "starting_structure": "a calculated one, made by putting other elements into a structure from the Materials Project or the Crystallography Open Database and relaxing it with the learned potential PET-OMat"}, "ground_state": {"method": "r²SCAN", "program": "dft", "energy_above_hull_meV_per_atom": 152}, "notes_on_the_results": {"notes": ["By their coarse meshes of k-points, the list's energies can be several meV off.", "This is the lowest state found from 27 collinear starts. The list's distances and energies, per Fe, are from rougher runs with fewer k-points, on the structure relaxed from parallel spins. With the two compared states relaxed and with the full k-points, the best other state lies 28 meV per Fe higher. The list leaves out further states, from +135 up."]}}